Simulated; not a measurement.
{"formula": "LiScS2", "space_group": "R-3m", "property": "lattice thermal conductivity", "of": {"temperature_K": 300}, "method": {"name": "the phonons' Boltzmann equation with three-phonon, four-phonon and isotope scattering, and wave-like tunnelling between branches, on forces from r²SCAN", "program": "The DFT code, phono3py 4.13 and FourPhonon 1.3, with our own scripts for the force constants", "known_error": "In our test of r²SCAN near 300 K on 7 crystals with such strongly damped phonons, it was typically a factor of 1.4 from the measured value, and mostly too low."}, "notes": ["The crystal is taken as perfectly ordered, and any mixing of its elements on one kind of site, as in a solid solution, would usually lower the conductivity, and greatly if their masses differ widely.", "The conductivity is a mean over directions, for the perfect lattice as it is at 0 K, whether or not that survives to this temperature.", "The force constants were fitted to the forces in 108 randomly displaced supercells, with Born charges found by perturbation theory with r²SCAN.", "The strongest bonds set the cubic forces' share, which says little of a loosely held atom.", "The carriers' medians are weighted by the heat that each mode carries, and that of the free path needn't be the product of the other two. These medians follow whichever modes still carry the heat, so more scattering can raise them.", "The carriers' speed along a direction is only its part that way, and the figures that name no direction are of the mean.", "Branches are counted from the lowest at each wavevector.", "The phonons' mesh has 3,249 wavevectors, and a listed mode's share of the heat is that of all its equivalent wavevectors together. The modes nearest Γ also stand for the longer waves that the mesh misses, so their shares, and those of the lowest frequencies, depend on the mesh. The four-phonon rates are sampled at random, so the lifetime and share of a mode that is scattered mostly that way can be far off.", "Tunnelling between branches is in the conductivity, and is left out of the shares of the heat and of the medians.", "Wavevectors q are in the reciprocal axes of the conventional cell.", "The remaining notes are on the crystal's structure and ground state.", "The gap in r²SCAN is typically 20 to 30% too narrow, by our tests."], "caution": "Some of these results are doubtful; see the notes after them.", "structure": {"cell": {"a": 3.691, "c": 18.228}, "sites": [["Li", "3a", 0, 0, 0], ["Sc", "3b", 0, 0, 0.5], ["S", "6c", 0, 0, 0.2466]], "relaxed_in": "r²SCAN", "starting_structure": "a calculated one from the Materials Project"}, "values": {"conductivity_W_per_m_K": 5.4, "conductivity_by_axis_W_per_m_K": {"a": 6.8, "b": 6.8, "c": 2.5}, "isotopically_pure_conductivity_W_per_m_K": 5.4, "conductivity_in_100_nm_grains_W_per_m_K": 4.4, "conductivity_by_axis_within_one_100_nm_grain_W_per_m_K": {"a": 5.7, "b": 5.7, "c": 1.8}, "frequency_below_which_heat_is_carried_in_100_nm_grains_cm-1": {"50%": 119, "90%": 289}, "percent_of_heat_by_the_lowest_three_branches_in_100_nm_grains": 83, "lattice_thermal_diffusivity_mm2_per_s": 2.6, "isochoric_heat_capacity_MJ_per_m3_K": 2.08, "heat_carriers": {"median_free_path_nm": 14, "median_speed_km_per_s": 3.4, "median_lifetime_ps": 4.2, "percent_of_heat_capacity_that_carries_half_the_heat": 3.3}, "heat_carriers_along_the_best_direction": {"median_speed_km_per_s": 2.7, "median_lifetime_ps": 4.1, "percent_of_heat_capacity_that_carries_half_the_heat": 2.3}, "heat_carriers_along_the_worst_direction": {"median_speed_km_per_s": 2.3, "median_lifetime_ps": 6.8, "percent_of_heat_capacity_that_carries_half_the_heat": 0.43}, "frequency_below_which_heat_is_carried_cm-1": {"50%": 111, "90%": 276}, "percent_of_heat_by_frequency_cm-1": {"0 to 50": 12, "50 to 100": 28, "100 to 150": 36, "150 to 200": 10, "200 to 250": 1, "250 to 300": 5, "300 to 350": 5, "over 350": 2}, "percent_of_heat_by_branch": {"1": 17, "2": 38, "3": 31, "4": 1, "5": 0, "6": 0, "7 to 12": 13}, "modes_that_carry_the_most_heat": [{"branch": 3, "at": "q = (1/19, 0, 0)", "equivalent_wavevectors": 6, "frequency_cm-1": 39, "speed_km_per_s": 7.1, "lifetime_ps": 15, "percent_of_heat": 2.5}, {"branch": 1, "at": "q = (1/19, 0, 1/3)", "equivalent_wavevectors": 6, "frequency_cm-1": 32, "speed_km_per_s": 3.8, "lifetime_ps": 42, "percent_of_heat": 2.0}, {"branch": 2, "at": "q = (1/19, 0, 0)", "equivalent_wavevectors": 6, "frequency_cm-1": 24, "speed_km_per_s": 4.4, "lifetime_ps": 23, "percent_of_heat": 1.4}, {"branch": 3, "at": "q = (0, 0, 1/3)", "equivalent_wavevectors": 2, "frequency_cm-1": 36, "speed_km_per_s": 5.8, "lifetime_ps": 28, "percent_of_heat": 1.3}, {"branch": 3, "at": "q = (1/19, 1/19, 1/3)", "equivalent_wavevectors": 12, "frequency_cm-1": 72, "speed_km_per_s": 6.3, "lifetime_ps": 6.3, "percent_of_heat": 1.3}, {"branch": 2, "at": "q = (0, 1/19, 1/3)", "equivalent_wavevectors": 6, "frequency_cm-1": 32, "speed_km_per_s": 3.9, "lifetime_ps": 24, "percent_of_heat": 1.2}, {"branch": 3, "at": "q = (1/19, 1/19, 0)", "equivalent_wavevectors": 6, "frequency_cm-1": 67, "speed_km_per_s": 6.8, "lifetime_ps": 9.0, "percent_of_heat": 1.1}, {"branch": 2, "at": "q = (1/19, 1/19, 2/3)", "equivalent_wavevectors": 12, "frequency_cm-1": 60, "speed_km_per_s": 3.5, "lifetime_ps": 19, "percent_of_heat": 1.1}], "heat_capacity_weighted_anharmonic_linewidth_percent_of_frequency": 5.4, "that_linewidth_without_four_phonon_scattering_percent": 1.3, "cubic_forces_at_classical_thermal_displacements_percent_of_harmonic": 19, "four_phonon_percent_of_heat_carrying_phonons_scattering": 18, "tunnelling_percent_of_conductivity": 4}, "ground_state": {"method": "r²SCAN", "program": "dft", "energy_above_hull_meV_per_atom": 0, "magnetic_order": "none"}, "notes_on_the_results": {"notes": ["The conductivity would be 38% higher without four-phonon scattering, and 2% higher in the relaxation-time approximation. The rise without four-phonon scattering is more than those collisions' share suggests, partly since it rests on modes with little other scattering, which are sampled coarsely.", "Our own correction for the longest sound waves, which phono3py's mesh samples poorly, gives 4% of the conductivity.", "The grains' walls are taken to scatter every phonon. The conductivity in grains includes 0.20 W/(m K) of tunnelling, which was calculated again with the walls' scattering added to the modes' widths. The values by axis within one grain include tunnelling.", "Tunnelling isn't calculated again for the mean values without four-phonon scattering and with one isotope of each element, but is held at 0.20 W/(m K).", "By the fitted force constants, the lowest optical mode at Γ is 180 cm⁻¹, moving the atoms mostly perpendicular to c, with 84% of its kinetic energy on Li and 16% on Sc; and the lowest mode of the waves that double the cell, at q = (0, 0, 3/2), is 60 cm⁻¹, moving the atoms mostly perpendicular to c, with 53% of its kinetic energy on S and 47% on Sc. A mode can be low because its atoms are heavy, so these shares needn't show which atom is held most loosely.", "At 300 K its phonons are strongly damped. Heat then also shifts their frequencies, which is left out, and can change the value by a third or more.", "A separate calculation of its harmonic spectrum, by frozen waves, found no imaginary mode at its own wavevectors."]}, "run_times": {"this_property": ["Drawing of randomly displaced supercells: 1 s on 4 vCPUs (AMD EPYC).", "r²SCAN single point, 14 runs (32 atoms): from 4 s to 14 s (both of those: 18 k-points) on 16 vCPUs, summing to 2.1 min.", "r²SCAN single point, 98 runs: from 4 s (16 atoms, 3×3×3 k-mesh) to 52 s (32 atoms, 12 k-points) on 4 vCPUs, summing to 18 min.", "r²SCAN DFPT permittivity and Born charges with their ground state (4 atoms, 242 k-points, 512-point k-mesh for the density and further k-points of its own for the field's response): 21 s on 4 vCPUs (Intel Xeon Platinum 8488C).", "phono3py and FourPhonon, phonon Boltzmann transport with three-phonon scattering and randomly sampled four-phonon processes, after a fit of force constants to given forces (4 atoms, 3,249 three-phonon q-points): 3.0 min on 16 vCPUs (AMD EPYC).", "Together these used 2.6 vCPU-hours."]}}